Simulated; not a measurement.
{"formula": "Pu5Si3", "space_group": "I4/mcm", "property": "relaxed structure and formation energy", "method": {"name": "r²SCAN", "program": "dft", "known_error": "On compounds of Pa to Cm in our tests, with or without rVV10, it missed over 50 measured formation enthalpies by 0.07 to 0.08 eV per atom and 147 volumes by 2.2% on average."}, "notes": ["A learned potential took the relaxation's first steps, and DFT finished it. No distortion of lower symmetry was looked for, except any that an order of spins or orbitals brings, so the crystal may be unstable against one.", "The values with spin–orbit coupling rest on a further run, with no atom moved and the spins started along c. All the others leave it out. With Pa to Cm we haven't tested the coupling's effect on the formation energy against measurement, and it can differ much between functionals and between programs.", "The hull is built from a list of measured and predicted phases of these elements, in the same method. Most of those were relaxed by a learned potential and then loosely by DFT, which in a few left the potential's cell as it was.", "In our tests the cohesive energies of Th to Cm missed by up to 1 eV per atom.", "The density takes Pu's mass number as 244.", "The states at the Fermi level are averaged over about 0.1 eV.", "A label such as Pu1 counts that element's sites, in the structure's order.", "A partly filled 5f shell has several states in r²SCAN, and a calculation can end in one that is up to 0.1 eV per atom above the lowest, with another gap and another ranking of the magnetic orders. In our tests, r²SCAN's volumes for metals with moments on plutonium ran from 6% too small to 10% too large.", "The moments on plutonium are the spins alone, without the orbital moment, which opposes the spin and is usually as large or larger. The real moments on plutonium, and their order, may be quite different, and in many such metals they vanish. With five 5f electrons plutonium's real moment is about 1 μB at most, and with six it is zero, so a larger spin here doesn't mean a larger real moment.", "Plutonium has no stable isotope, so this crystal is radioactive.", "DFT can miss strong correlation in the 5f bands of plutonium, so the real states at the Fermi level may be quite different.", "r²SCAN can give a metal moments that are too large, or that the real one lacks, and can choose the wrong order."], "caution": "Some of these results are doubtful; see the notes after them.", "structure": {"cell": {"a": 11.579, "c": 5.569}, "sites": [["Pu", "4b", 0, 0.5, 0.25], ["Pu", "16k", 0.0851, 0.2147, 0], ["Si", "4a", 0, 0, 0.25], ["Si", "8h", 0.1587, 0.6587, 0]], "relaxed_in": "r²SCAN", "before_relaxation": {"source": "a measured one from the Crystallography Open Database", "space_group": "I4/mcm", "cell": {"a": 11.409, "c": 5.448}, "sites": [["Pu", "4b", 0, 0.5, 0.25], ["Pu", "16k", 0.0855, 0.2208, 0], ["Si", "4a", 0, 0, 0.25], ["Si", "8h", 0.1582, 0.6582, 0]]}}, "values": {"formation_energy_eV_per_atom": -0.593, "energy_above_hull_meV_per_atom": 0, "cohesive_energy_eV_per_atom": 4.37, "band_gap_eV": 0.0, "states_at_fermi_level_per_eV_per_atom": 1.06, "unenhanced_sommerfeld_coefficient_mJ_per_K2_per_mol_of_atoms": 2.5, "density_g_per_cm3": 11.61, "volume_Å3_per_atom": 23.33, "magnetic_order": "ferromagnetic", "kind_of_order_is_decided_in_this_method": true, "net_moment_μB_per_formula_unit": 28.9, "formation_energy_with_spin_orbit_eV_per_atom": -0.577, "band_gap_with_spin_orbit_eV": 0.0, "states_at_fermi_level_with_spin_orbit_per_eV_per_atom": 1.65, "dimensions_of_bonding": 3, "is_polar": false, "nearest_neighbours_Å": {"Pu–Pu": 2.78, "Si–Si": 2.78, "Pu–Si": 2.95}, "neighbours": {"Pu1": "10 Pu (2 at 2.78 and 8 at 3.72 Å) and 4 Si at 2.95 Å", "Pu2": "6 Si at 3.02 to 3.26 Å and 9 Pu at 3.28 to 3.78 Å", "Si1": "2 Si at 2.78 Å and 8 Pu at 3.02 Å", "Si2": "10 Pu at 2.95 to 3.26 Å"}, "lowest_mixture_of_other_formulas": [{"formula": "Pu3Si", "space_group": "Pm-3m", "share_of_atoms": 0.5, "formation_energy_eV_per_atom": -0.485, "structure_is_by_analogy": true}, {"formula": "PuSi", "space_group": "Pnma", "share_of_atoms": 0.5, "formation_energy_eV_per_atom": -0.68, "structure_is_from": "the Materials Project"}], "energy_above_that_mixture_meV_per_atom": -11}, "measured": ["Measured at an unlisted temperature: a = 11.409 Å and c = 5.448 Å (Cromer et al., Acta Crystallographica 17, 947, 1964; COD 2310551). The relaxed volume is 5.3% larger. In the measured cell, the relaxed fractional coordinates put every atom within 0.07 Å of its measured place.", "Measured: density 11.98 g/cm³ (tetragonal).", "Measured: formation enthalpy -416 kJ/mol, or -0.5389 eV/atom (polycrystal, 298 K, exchange reactions).", "Measured: formation enthalpy -416 kJ/mol (polycrystal, 298 K, exchange reactions).", "Measured: volume 22.16 Å³/atom (diffraction)."], "notes_on_the_results": {"notes": ["Its volume ends 5% larger than in the measured structure from which it began, which is beyond the usual error.", "The formation energy is relative to distorted δ-Pu (not its usual form, antiferromagnetic in r²SCAN, unlike the real metal) and diamond Si.", "Learned potentials relaxed some other structures of this formula and put them higher, and DFT didn't calculate them, so one may still be lower. The nearest is in space group P6_3/mcm, and is estimated to lie about 35 meV per atom higher.", "The relaxed crystal is itself among the listed phases, and the Materials Project or the COD lists a sample in its space group.", "Spin–orbit coupling's change in the states at the Fermi level is so large that it may come from a sharp peak in the density of states, and is then unreliable."]}, "run_times": {"relaxation_and_ground_state": ["r²SCAN single point (16 atoms, 24 k-points, spin-polarised): 67 s on 4 vCPUs (AMD EPYC).", "r²SCAN single point, 15 runs (spin-polarised): from 60 s (16 atoms, 160 k-points, light settings) to 13 min (32 atoms, 80 k-points, light settings) on 16 vCPUs (AMD EPYC), summing to 72 min.", "r²SCAN relaxation, 3 runs (spin-polarised): from 4.5 min (16 atoms, 160 k-points, 6 steps) to 36 min (16 atoms, 160 k-points, 8 steps) on 16 vCPUs (AMD EPYC), summing to 59 min.", "r²SCAN relaxation, with its SCF unconverged (16 atoms, 160 k-points, spin-polarised): 3.3 min on 16 vCPUs (AMD EPYC).", "r²SCAN single point with band energies (16 atoms, 320 k-points, bands at 82 k-points, spin-polarised): 2.2 min on 16 vCPUs (AMD EPYC).", "r²SCAN single point with density of states (16 atoms, 81 k-points, 648-point k-mesh for the density of states, spin-polarised): 69 s on 16 vCPUs (AMD EPYC).", "r²SCAN+SOC single point with density of states (16 atoms, 81 k-points, 648-point k-mesh for the density of states): 12 min on 16 vCPUs (AMD EPYC).", "Together these used 40 vCPU-hours."]}}